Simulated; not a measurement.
{"formula": "RbK2AgF6", "space_group": "P2_1/c", "property": "relaxed structure and formation energy", "method": {"name": "r²SCAN", "program": "dft", "known_error": "On oxides and halides in our tests, it missed measured formation enthalpies by 0.07 eV per atom and volumes by 1% on average. Its competing phases and elements may have used any of our builds. Put on one zero, their energies agreed within 0.13 meV per atom in nine of ten, but about one magnetic run in fifty ended in another state."}, "notes": ["In our tests the cohesive energies of 22 transition metals missed by 0.4 eV per atom on average, and a compound carries its elements' errors in proportion.", "A label such as F1 counts that element's sites, in the structure's order.", "The formation energy is relative to bcc Rb, bcc K, fcc Ag and F₂ molecules.", "Our list of phases has no other structure of this formula, so none was compared.", "r²SCAN can choose the wrong magnetic order, or give one to a crystal that really has none."], "caution": "Some of these results are doubtful; see the notes after them.", "structure": {"cell": {"a": 6.222, "b": 6.671, "c": 10.649, "beta": 123.98}, "sites": [["Rb", "2a", 0, 0, 0], ["K", "4e", 0.2192, 0.0547, 0.7374], ["Ag", "2d", 0.5, 0, 0.5], ["F", "4e", 0.1847, 0.1643, 0.4603], ["F", "4e", 0.2561, 0.7489, 0.4111], ["F", "4e", 0.4106, 0.0807, 0.2872]], "relaxed_in": "r²SCAN", "before_relaxation": {"source": "a calculated one from the Alexandria database", "space_group": "P2_1/c", "cell": {"a": 6.351, "b": 6.74, "c": 10.975, "beta": 124.33}, "sites": [["Rb", "2a", 0, 0, 0], ["K", "4e", 0.2218, 0.0525, 0.7381], ["Ag", "2d", 0.5, 0, 0.5], ["F", "4e", 0.183, 0.167, 0.4571], ["F", "4e", 0.2545, 0.7445, 0.4129], ["F", "4e", 0.4094, 0.0774, 0.2874]]}}, "values": {"formation_energy_eV_per_atom": -2.322, "energy_above_hull_meV_per_atom": 20, "cohesive_energy_eV_per_atom": 3.38, "band_gap_eV": 1.38, "gap_is_direct": false, "least_direct_gap_eV": 2.43, "density_g_per_cm3": 3.49, "volume_Å3_per_atom": 18.33, "magnetic_order": "ferromagnetic", "kind_of_order_is_decided_in_this_method": false, "net_moment_μB_per_formula_unit": 2.0, "dimensions_of_bonding": 3, "is_polar": false, "nearest_neighbours_Å": {"Ag–F": 2.07, "K–F": 2.62, "Rb–F": 2.66}, "neighbours": {"Rb": "6 F (2 at 2.66, 2 at 2.73 and 2 at 2.81 Å) [RbF₆ octahedron, angles 78 to 102°]", "K": "7 F at 2.62 to 3.12 Å [1 more F at 3.56 Å]", "Ag": "6 F (2 at 2.07, 2 at 2.08 and 2 at 2.10 Å) [AgF₆ octahedron]", "F1": "1 Ag at 2.07 Å, 3 K (1 at 2.64, 1 at 2.93 and 1 at 3.12 Å) and 1 Rb at 2.66 Å", "F2": "1 Ag at 2.10 Å, 2 K at 2.66 and 2.78 Å and 1 Rb at 2.81 Å", "F3": "1 Ag at 2.08 Å, 2 K at 2.62 and 2.63 Å and 1 Rb at 2.73 Å"}, "shortest_distances_of_other_pairs_Å": {"Rb–K": 3.64, "K–Ag": 3.73}, "lowest_mixture_of_other_formulas": [{"formula": "K3AgF6", "space_group": "P2_1/c", "share_of_atoms": 0.5, "formation_energy_eV_per_atom": -2.34, "structure_is_from": "Alexandria"}, {"formula": "Rb2KAgF6", "space_group": "P2_1/c", "share_of_atoms": 0.5, "formation_energy_eV_per_atom": -2.343, "structure_is_from": "our own calculations"}], "energy_above_that_mixture_meV_per_atom": 20}, "notes_on_the_results": {"notes": ["DFT reaches this structure both by itself and after a learned potential has taken the relaxation's first steps. No distortion of lower symmetry was looked for, except any that an order of spins or orbitals brings, so the crystal may be unstable against one.", "The hull is built from a list of measured and predicted phases of these elements, in the same method. Most of those were relaxed by a learned potential and then loosely by DFT, which in a few left the potential's cell as it was. Where a further search of such a phase's structure and magnetic order ended lower and lowers the hull, that result counts.", "Another state ties with parallel spins, which are shown by convention.", "The magnetic order is undecided, since the lowest states are too close to rank with confidence.", "The gap depends on the order: in r²SCAN and on the same k-points, another state, with opposed spins and no net moment, has a gap that is 0.12 eV wider.", "The band gap runs from the top of the valence bands at the zone-boundary point k = (0.5, 0, 0) in the majority spin to the bottom of the conduction bands at the zone-boundary point k = (0.5, 0.5, −0.5) in the other. The least direct gap within one spin lies at the zone-boundary point k = (0.5, 0.5, −0.5). Here k is in the reciprocal axes of the conventional cell.", "Without a U, the gap in r²SCAN of a compound with moments on an open d shell can be several times too narrow."]}, "run_times": {"relaxation_and_ground_state": ["The learned potential PET-MAD, first guess at the structure, which DFT may not use (20 atoms): 15 s on 4 vCPUs (AMD EPYC).", "r²SCAN single point, 9 runs (20 atoms): from 19 s (24 k-points, light settings) to 43 s (24 k-points, spin-polarised) on 4 vCPUs (Intel Xeon), summing to 4.0 min.", "r²SCAN single point, 68 runs (spin-polarised): from 6 s (20 atoms, 36 k-points, light settings) to 89 s (40 atoms, 54 k-points) on 16 vCPUs, summing to 22 min.", "r²SCAN relaxation, 5 runs (spin-polarised): from 6 s (20 atoms, 18 k-points, 4 steps) to 66 s (20 atoms, 60 k-points, 13 steps) on 16 vCPUs, summing to 2.3 min.", "r²SCAN single point with band energies, 2 runs (20 atoms, 108 k-points, spin-polarised): 41 s (bands at 50 k-points) and 52 s (bands at 84 k-points) on 16 vCPUs (Intel Xeon).", "Together these used 7.1 vCPU-hours."]}}